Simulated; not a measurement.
{"formula": "NiMn2SnO6", "space_group": "P1", "property": "effective masses", "method": {"name": "r²SCAN+U without spin–orbit coupling or phonons, as the bare bands' conductivity masses, averaged over each edge's carriers at 300 K", "program": "The DFT code and BoltzTraP2 26.3.1", "known_error": "We have no test on magnets, whose masses depend strongly on the functional and the U."}, "notes": ["A carrier's mass is the harmonic mean over directions.", "The distance to the next band is the least at one k-point, among the states within 0.1 eV of the edge.", "A density-of-states mass is that of one band with both spins which would hold as many carriers.", "The moments are held in their order, which a real crystal may have lost at 300 K. Another order, even of nearly the same energy, can halve or double a heavy mass.", "These masses can depend strongly on the U, and with the same U two codes differed by a quarter in one of our tests. Real carriers in such a crystal may hop as small polarons, which are left out.", "Coordinates of k are in the reciprocal axes of the conventional cell.", "The remaining notes are on the crystal's structure and ground state.", "In our tests on oxides, the gap in r²SCAN with a U missed measured ones by 0.5 eV on average, and was about as often too wide as too narrow.", "r²SCAN+U can choose the wrong magnetic order, or give one to a crystal that really has none."], "caution": "Some of these results are doubtful; see the notes after them.", "structure": {"cell": {"a": 5.125, "b": 5.17, "c": 5.452, "alpha": 64.54, "beta": 62.16, "gamma": 60.52}, "sites": [["Ni", "1a", 0, 0, 0], ["Mn", "1a", 0.2953, 0.2949, 0.1045], ["Mn", "1a", 0.7938, 0.7975, 0.6083], ["Sn", "1a", 0.4953, 0.5005, 0.4967], ["O", "1a", 0.0957, 0.3987, 0.8289], ["O", "1a", 0.176, 0.8916, 0.3312], ["O", "1a", 0.4187, 0.7098, 0.7952], ["O", "1a", 0.5737, 0.2081, 0.2957], ["O", "1a", 0.6876, 0.0957, 0.8051], ["O", "1a", 0.9026, 0.5869, 0.3128]], "relaxed_in": "r²SCAN+U (U = 2.4 eV on Ni and 1.7 eV on Mn)", "starting_structure": "a calculated one from the Alexandria database"}, "values": {"electron_mass_mₑ": 1.3, "electron_masses_by_direction_mₑ": {"at 20° from the normal to the ab plane": 0.89, "at 10° from the normal to the ac plane": 1.2, "at 12° from a": 2.5}, "electron_density_of_states_mass_mₑ": 1.2, "effective_density_of_conduction_states_at_300_K_per_cm3": 3.4e+19, "conduction_bottom_at": "near k = (0.71, 0.36, 0.36)", "distance_to_the_next_conduction_band_of_its_spin_eV": 1.13, "distance_to_the_conduction_bottom_of_the_other_spin_eV": 1.84, "hole_mass_mₑ": 2.0, "hole_masses_by_direction_mₑ": {"at 11° from the normal to the ac plane": 1.1, "at 13° from c": 2.9, "at 22° from the normal to the bc plane": 4.3}, "hole_density_of_states_mass_mₑ": 2.8, "effective_density_of_valence_states_at_300_K_per_cm3": 1.2e+20, "valence_top_at": "near k = (0.71, 0.36, 0.36)", "distance_to_the_next_valence_band_of_its_spin_eV": 0.54, "distance_to_the_valence_top_of_the_other_spin_eV": 1.24}, "ground_state": {"method": "r²SCAN+U", "program": "dft", "energy_above_hull_meV_per_atom": 69, "magnetic_order": "ferrimagnetic"}, "notes_on_the_results": {"notes": ["The gap of these bands, 0.43 eV, is well under HSE06's, 1.82, but HSE06 can overstate the gaps of such compounds, so either may be the nearer.", "The real crystal may be a metal, without these band edges."]}, "run_times": {"this_property": ["r²SCAN+U single point with band energies, 6 runs (10 atoms, 392 k-points, spin-polarised): from 22 s (bands at 2 k-points) to 40 s (bands at 256 k-points) on 16 vCPUs (AMD EPYC), summing to 3.4 min.", "BoltzTraP2, band interpolation and Boltzmann transport (10 atoms, 3 bands, 770 irreducible k-points): 22 s on 4 vCPUs (AMD EPYC).", "Together these used 56 vCPU-minutes."]}}